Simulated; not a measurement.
{"material": "GaN with Ca on 25% of the cation sites and Nb on 12.5% of the cation sites, stress-free", "series": ["GaN with 12 X on cation sites and 6 Nb on cation sites, in a cell of 48 formula units, stress-free: the element X changes", "GaN with 2n Ca on cation sites and n Nb on cation sites, in a cell of 48 formula units, stress-free: the number n changes", "GaN with 12 Ca on cation sites and 6 X on cation sites, in a cell of 48 formula units, stress-free: the element X changes"], "method": "Plane-wave PAW DFT in our DFT code, with static nuclei, in a neutral periodic cell of 48 formula units, Ga30Ca12Nb6N48. Structures were searched with the learned potential PET-MAD, which also proposed the steps, and relaxed on r²SCAN+rVV10's forces at the k-point (¼, ¼, ¼). Values in r²SCAN, PBEsol and LDA are each relaxed again in that functional, on its own lattice, and HSE06's are single points on the r²SCAN+rVV10 structures. Energies, gaps and charges are taken on four k-points that include Γ, after a search for lower electronic states, which also tries spin in the main method, and in the others if the gap is narrow. A gap is between the last filled and the first empty level there, a defect's included. The smooth cutoff is centred at 570 eV, or 510 eV in HSE06. The cell's size and c/a are free, and it keeps its hexagonal shape. The cations are in one fixed quasi-random arrangement. Coordinations are Hoppe's effective ones, with their weighted bond lengths. The dopants' and vacancies' sites aren't searched again in the reversed state, so it can differ in energy. Uniform reversal is a climbing elastic band on which the columns of atoms along c are held in step. The atoms are otherwise free. A barrier is its top over the starting state. That top wasn't tested for a second unstable direction, so a lower way may lie beside it. The polarisation is half the charge that a reversal moves along c, by Berry phases. Those phases, and the images' and the reversed state's energies, are at (¼, ¼, ¼). The steepest slope is the field along c at which the band's own path would run downhill throughout. Nothing is relaxed in a field, so it only estimates the intrinsic coercive field. Real films switch by nuclei and moving walls, at lower fields. The free path holds no atoms, and its barrier depends on the cell's size. It was searched with PET-MAD, on which its way between the saddles rests. The other methods have only the saddle that is highest in the main one.", "known_errors": ["The checks against measurements give mean differences, for r²SCAN+rVV10 unless another method is named. Our marks were set beforehand. A value's is in brackets, and changes between compositions or stresses have to be within 50% of their size, with 80% going the right way.", "The polarisation, against the remanent one of AlScN, AlBN, AlYN, AlGdN, GaScN and ZnMgO films: 7% off on 15 values (mark 10%); the changes are 37% off; 6 of 6 go the right way. This met our marks.", "The steepest slope of a uniform reversal's energy against its polarisation, in stress-free cells, against alloy films' coercive fields: 4.0 times as large on 9 values (mark 50%). This missed our marks. In clamped AlScN it's 6 times. Films switch by nuclei and moving walls.", "That slope's relative changes, against those of coercive fields: the changes are 39% off; 12 of 14 go the right way. This met our marks.", "Barriers have no measured values. Other dopants weren't checked, nor the effects of vacancies.", "VASP's r²SCAN+rVV10 differs by 1% on 6 barriers (of 228 meV per formula unit on average).", "In undoped crystals, on 24 barriers (of 409 meV per formula unit on average), the differences from the RPA are 3% for r²SCAN+rVV10, 4% for r²SCAN, 8% for PBEsol, 4% for LDA and 2% for HSE06.", "The free path is searched twice, the second time harder, and the lower sound one is kept. ", "Our DFT code warns that the Berry phases' mesh is coarse, but 2×2×4 k-points changed 7 polarisations by 0.2% at most.", "Another quasi-random arrangement of the dopants changed 12 uniform barriers by 4% on average, and 19 meV per formula unit at most."], "starting_state": {"r²SCAN+rVV10": {"a_A": 3.356, "c_A": 5.399, "c_over_a": 1.609, "mean_u": 0.3842, "least_and_most_buckling_of_a_column_A": [-0.02, 0.83], "volume_per_cation_site_A3": 26.33, "by_element": {"Ga": {"coordination": 3.7, "bond_A": 1.959, "bader_charge_e": 1.62}, "Nb": {"coordination": 3.9, "bond_A": 1.956, "bader_charge_e": 2.33}, "Ca": {"coordination": 3.9, "bond_A": 2.27, "bader_charge_e": 1.45}, "N": {"coordination": 3.4, "bond_A": 1.988, "bader_charge_e": -1.66}}}, "gap_eV": {"r²SCAN+rVV10": 1.57, "HSE06": 2.35}}, "uniform_reversal": {"by the layered hexagonal structure": {"motion": "Each buckled layer flattens, and buckles the other way.", "barrier_meV_per_formula_unit": {"r²SCAN+rVV10": 211.9, "r²SCAN": 225.9, "PBEsol": 190.5, "LDA": 182.9, "HSE06": 230.4}, "polarisation_uC_per_cm2": {"r²SCAN+rVV10": 116.9, "r²SCAN": 116.3, "PBEsol": 116.5, "LDA": 118.6}, "steepest_slope_as_a_field_there_and_back_MV_per_cm": {"r²SCAN+rVV10": [21.2, 21.6], "r²SCAN": [23.0, 23.2], "PBEsol": [19.4, 19.9], "LDA": [18.3, 18.7]}, "reversed_state's_energy_meV_per_formula_unit": {"r²SCAN+rVV10": 12.2, "r²SCAN": 13.2, "PBEsol": 11.6, "LDA": 10.8}, "r²SCAN+rVV10": {"anions'_mean_travel_against_the_cations_A": 1.262, "effective_charge_of_an_anion_over_that_travel_e": -3.04, "images": {"charge_switched_uC_per_cm2": [0.0, 3.0, 8.8, 18.1, 31.7, 51.8, 80.4, 116.2, 146.0, 174.1, 196.6, 212.5, 223.2, 229.7, 233.7], "energy_meV_per_formula_unit": [0.0, 7.2, 26.5, 58.8, 103.1, 152.3, 193.7, 211.1, 199.4, 167.6, 125.0, 79.8, 42.7, 20.0, 12.2], "largest_force_left_eV_per_A": 0.07}}, "top": {"r²SCAN+rVV10": {"a_A": 3.539, "c_A": 4.627, "c_over_a": 1.307, "mean_u": 0.5019, "least_and_most_buckling_of_a_column_A": [-0.21, 0.01], "volume_per_cation_site_A3": 25.1, "by_element": {"Ga": {"coordination": 3.9, "bond_A": 1.999, "bader_charge_e": 1.63}, "Nb": {"coordination": 4.0, "bond_A": 1.998, "bader_charge_e": 2.35}, "Ca": {"coordination": 4.8, "bond_A": 2.293, "bader_charge_e": 1.43}, "N": {"coordination": 3.7, "bond_A": 2.035, "bader_charge_e": -1.67}}}, "gap_eV": {"r²SCAN+rVV10": 1.32, "HSE06": 2.03}}}}, "lowest_free_path_found": {"search": "PET-MAD relaxed 10 paths, towards 1 reversed state. The one that was kept, by its r²SCAN+rVV10 top, began as the route by the layered hexagonal structure, taken by single columns. It has 20 high summits in PET-MAD, of which r²SCAN+rVV10 refined 1.", "barrier_meV_per_formula_unit": {"r²SCAN+rVV10": 53.6, "r²SCAN": 49.6, "PBEsol": 49.9, "LDA": 52.8, "HSE06": 47.2}, "r²SCAN+rVV10": {"barrier_eV_per_cell": 2.57, "barrier_over_the_lowest_uniform_one": 0.25, "columns_at_the_top": {"under a fifth of the way": 14, "on their way": 1, "over four fifths of the way": 9}}, "top": {"r²SCAN+rVV10": {"a_A": 3.355, "c_A": 5.492, "c_over_a": 1.637, "mean_u": 0.4774, "least_and_most_buckling_of_a_column_A": [-0.83, 0.88], "volume_per_cation_site_A3": 26.77, "by_element": {"Ga": {"coordination": 3.7, "bond_A": 1.954, "bader_charge_e": 1.61}, "Nb": {"coordination": 3.9, "bond_A": 1.954, "bader_charge_e": 2.34}, "Ca": {"coordination": 4.0, "bond_A": 2.279, "bader_charge_e": 1.45}, "N": {"coordination": 3.3, "bond_A": 1.979, "bader_charge_e": -1.66}}}, "gap_eV": {"r²SCAN+rVV10": 1.48, "HSE06": 2.28}}}, "changes": {"from": "GaN, stress-free", "the barrier to uniform reversal by the layered hexagonal structure, in meV per formula unit": {"r²SCAN+rVV10": -278.3, "r²SCAN": -269.5, "PBEsol": -277.6, "LDA": -304.1, "HSE06": -259.3, "methods_agree_on_the_sign": "yes"}, "the barrier on the lowest free path found, in meV per formula unit": {"r²SCAN+rVV10": -72.6, "r²SCAN": -70.4, "PBEsol": -68.6, "LDA": -73.8, "HSE06": -69.2, "methods_agree_on_the_sign": "yes"}, "the polarisation that reverses by the layered hexagonal structure, in μC/cm²": {"r²SCAN+rVV10": -17.3, "r²SCAN": -17.2, "PBEsol": -17.2, "LDA": -18.0, "methods_agree_on_the_sign": "yes"}}, "r²SCAN+rVV10_structure_at_the_top_by_the_layered_hexagonal_structure": {"cell_A": [[10.618, 0.0, 0.0], [0.0, 12.261, 0.0], [0.0, 0.0, 9.254]], "fractional_positions": {"Ga": "0.9971 0.0214 0.9595; 0.1650 0.2549 0.9599; 0.9878 0.9975 0.4795; 0.1612 0.2513 0.4825; 0.9949 0.1691 0.7126; 0.1483 0.4191 0.7117; 0.9889 0.6681 0.1858; 0.1663 0.9240 0.1932; 0.9909 0.5005 0.4637; 0.9901 0.6659 0.7524; 0.1559 0.9272 0.7487; 0.3368 0.1638 0.2144; 0.5062 0.4172 0.2266; 0.5101 0.2467 0.4668; 0.3388 0.4988 0.9746; 0.5027 0.7291 0.9271; 0.5013 0.9174 0.2186; 0.5264 0.9322 0.7185; 0.8369 0.2527 0.9672; 0.6706 0.1588 0.2156; 0.6755 0.0051 0.4746; 0.8293 0.2476 0.4791; 0.6782 0.1658 0.7336; 0.8406 0.4167 0.7207; 0.6633 0.4980 0.9548; 0.8345 0.9169 0.2124; 0.6802 0.4925 0.4876; 0.8363 0.7558 0.4697; 0.6857 0.6583 0.7140; 0.8387 0.9228 0.7334", "Nb": "0.0048 0.1547 0.2365; 0.1441 0.7575 0.4714; 0.3289 0.1706 0.7268; 0.3352 0.6732 0.2286; 0.3249 0.6604 0.7144; 0.6676 0.6619 0.2259", "Ca": "0.1674 0.4125 0.2255; 0.9995 0.4912 0.9744; 0.1649 0.7589 0.9699; 0.3441 0.9967 0.9659; 0.5067 0.2550 0.9851; 0.3280 0.0037 0.4714; 0.5037 0.4158 0.7191; 0.3320 0.4848 0.4690; 0.5136 0.7541 0.4840; 0.6679 0.9991 0.9754; 0.8265 0.4095 0.2226; 0.8184 0.7621 0.9630", "N": "0.0058 0.9975 0.2321; 0.1702 0.2237 0.2238; 0.9994 0.1607 0.4732; 0.1399 0.4052 0.4830; 0.9962 0.0058 0.7206; 0.1526 0.2519 0.7184; 0.0024 0.1805 0.9774; 0.1904 0.4102 0.9542; 0.9965 0.5211 0.2372; 0.1671 0.7563 0.2270; 0.9939 0.6743 0.4728; 0.1358 0.9111 0.4696; 0.9951 0.5093 0.7012; 0.1629 0.7586 0.7126; 0.9920 0.6682 0.9650; 0.1468 0.9397 0.9721; 0.3404 0.9963 0.2186; 0.4956 0.2442 0.2351; 0.3306 0.1948 0.4920; 0.5282 0.4073 0.4554; 0.3088 0.0154 0.7185; 0.5083 0.2222 0.7137; 0.3180 0.1777 0.9488; 0.5001 0.4351 0.9878; 0.3503 0.5201 0.2264; 0.4980 0.7549 0.2381; 0.3127 0.6779 0.4696; 0.5211 0.9310 0.5176; 0.3056 0.5099 0.7154; 0.5032 0.6928 0.7189; 0.3424 0.6583 0.9728; 0.5068 0.8816 0.9199; 0.6578 0.9917 0.2341; 0.8432 0.2236 0.2338; 0.6727 0.1654 0.4573; 0.8353 0.4087 0.4848; 0.6912 0.0103 0.7155; 0.8364 0.2480 0.7128; 0.6909 0.1747 0.9927; 0.8124 0.4070 0.9567; 0.6535 0.5120 0.2235; 0.8315 0.7502 0.2252; 0.6921 0.6542 0.4543; 0.8328 0.9181 0.4531; 0.6905 0.5058 0.7179; 0.8321 0.7587 0.7067; 0.6502 0.6536 0.9853; 0.8577 0.9359 0.9919"}}, "run_times": ["one route's r²SCAN+rVV10 relaxations and elastic bands in our DFT code, with starts and steps from PET-MAD (96 atoms): 1,185 s on 8 vCPUs (AMD EPYC 9755).", "a search for paths with PET-MAD, and its r²SCAN+rVV10 saddles in our DFT code, 2 runs (96 atoms): 3,025 to 7,162 s each on 16 vCPUs (AMD EPYC 9755).", "r²SCAN+rVV10 single points in our DFT code, with a search for lower electronic states and Bader charges (96 atoms): 1,424 s on 8 vCPUs (AMD EPYC 9755).", "the phases, bands and saddle relaxed again in r²SCAN, in our DFT code, with steps from PET-MAD (96 atoms): 912 s on 8 vCPUs (AMD EPYC 9755).", "r²SCAN single points in our DFT code, with a search for lower electronic states (96 atoms): 457 s on 8 vCPUs (AMD EPYC 9755).", "the phases, bands and saddle relaxed again in PBEsol, in our DFT code, with steps from PET-MAD (96 atoms): 650 s on 8 vCPUs (AMD EPYC 9755).", "PBEsol single points in our DFT code, with a search for lower electronic states (96 atoms): 143 s on 8 vCPUs (AMD EPYC 9755).", "the phases, bands and saddle relaxed again in LDA, in our DFT code, with steps from PET-MAD (96 atoms): 715 s on 8 vCPUs (AMD EPYC 9755).", "LDA single points in our DFT code, with a search for lower electronic states (96 atoms): 123 s on 8 vCPUs (AMD EPYC 9755).", "HSE06 single points in our DFT code, with a search for lower electronic states (96 atoms): 111 s on one H100.", "r²SCAN+rVV10 single points in our DFT code, with a search for lower electronic states and Berry phases (96 atoms): 900 s on 8 vCPUs (AMD EPYC 9755).", "r²SCAN single points in our DFT code, with a search for lower electronic states and Berry phases (96 atoms): 723 s on 8 vCPUs (AMD EPYC 9755).", "PBEsol single points in our DFT code, with a search for lower electronic states and Berry phases (96 atoms): 226 s on 8 vCPUs (AMD EPYC 9755).", "LDA single points in our DFT code, with a search for lower electronic states and Berry phases (96 atoms): 296 s on 8 vCPUs (AMD EPYC 9755)."]}